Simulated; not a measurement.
{"formula": "Sc2AlCrS6", "space_group": "R3", "property": "band gap and magnetic moments under pressure", "method": {"name": "r²SCAN, from cells of slightly less and more volume with the shape and atoms relaxed, at 0 K", "program": "dft", "known_error": "In our tests of r²SCAN on nine mostly stiff crystals without moments, the gap's dE/d ln V was on average 1.0 eV from the measured one and its dE/dP 7 meV per GPa, though a soft crystal's error per GPa can be many times that, and those tests say nothing of a magnet's slopes."}, "notes": ["The remaining notes are on the crystal's structure and ground state.", "r²SCAN can choose the wrong magnetic order, or give one to a crystal that really has none."], "caution": "Some of these results are doubtful; see the notes after them.", "values": {"gap_slope_with_pressure_meV_per_GPa": 14.6, "gap_slope_with_log_volume_eV": -1.35, "least_direct_gap_slope_with_log_volume_eV": -0.73, "log_moment_slope_with_log_volume": 0.37, "hydrostatic_bulk_modulus_GPa": 92.1}, "structure": {"cell": {"a": 6.273, "c": 16.842}, "sites": [["Sc", "3a", 0, 0, 0], ["Sc", "3a", 0, 0, 0.4963], ["Al", "3a", 0, 0, 0.1947], ["Cr", "3a", 0, 0, 0.6901], ["S", "9b", 0.0364, 0.3476, 0.265], ["S", "9b", 0.0397, 0.6945, 0.7664]], "relaxed_in": "r²SCAN", "starting_structure": "a calculated one from the Alexandria database"}, "ground_state": {"method": "r²SCAN", "program": "dft", "energy_above_hull_meV_per_atom": 94, "band_gap_eV": 1.4, "magnetic_order": "ferromagnetic"}, "notes_on_the_results": {"notes": ["With 2% less and more volume (steps of 0.02 in ln V), and the shape and atoms relaxed, in the same magnetic order, the pressure changes by +1.92 and −1.76 GPa, which is a bulk modulus of 92.1 GPa. Each 1% of volume changes a by 0.31% and c by 0.38%.", "The r²SCAN gap changes by +26 meV when squeezed and by −28 meV when stretched, so dE/d ln V is −1.35 eV and dE/dP is 14.6 meV per GPa.", "The least direct gap changes by +13 meV when squeezed and by −16 meV when stretched, so its dE/d ln V is −0.73 eV and its dE/dP is 7.9 meV per GPa.", "The integral of the spin density's size, which is 0.36 μB per atom, changes by −0.71% when squeezed and by +0.77% when stretched, so d ln m/d ln V is 0.37. The net moment doesn't change.", "A slope of under 1 eV in the volume is within the method's error, so even its sign is unsure.", "The remaining notes are on the crystal's structure and ground state.", "Without a U, the gap in r²SCAN of a compound with moments on an open d shell can be several times too narrow."]}, "run_times": {"this_property": ["r²SCAN relaxation in a fixed cell, 5 runs (10 atoms, 6×6×6 k-mesh, spin-polarised): from 12 s (2 steps) to 26 s (5 steps) on 16 vCPUs, summing to 90 s.", "r²SCAN single point with band energies, 3 runs (10 atoms, 6×6×6 k-mesh, spin-polarised): from 9 s (bands at 36 k-points) to 11 s (bands at 37 k-points) on 16 vCPUs (AMD EPYC), summing to 30 s.", "Together these used 32 vCPU-minutes."]}}